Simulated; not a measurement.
{"formula": "Ca3Pd4Sn2P2", "space_group": "P-3m1", "property": "Bader charges", "method": {"name": "r²SCAN, with Bader's analysis of the density", "program": "our DFT code", "known_error": "In our tests on over 100 crystals, our DFT code's and VASP's mean charges of an element differed by 0.01 e in the median, and by about 0.3 e at most, in perchlorates, where our DFT code's match a calculation with all the electrons."}, "notes": ["Sites are numbered by element in the order of the structure's list, and are given only where an element's atoms differ by 0.05 e or more.", "A Bader charge is not an oxidation state: in a salt it's usually smaller, and in an alloy it also counts how the atoms share the space.", "Our own script averages the atoms' charges, and gives any maximum of the density on a bond between two like atoms of a non-metal or metalloid to those atoms.", "Electrons between the atoms, as in an electride, count as an atom's unless the density has a maximum there.", "The values leave out spin–orbit coupling."], "structure": {"cell": {"a": 4.379, "c": 13.484}, "sites": [["Ca", "1a", 0, 0, 0], ["Ca", "2c", 0, 0, 0.2603], ["Pd", "2d", "1/3", "2/3", 0.1363], ["Pd", "2d", "1/3", "2/3", 0.6376], ["Sn", "2d", "1/3", "2/3", 0.4361], ["P", "2d", "1/3", "2/3", 0.8459]], "relaxed_in": "r²SCAN", "starting_structure": "a calculated one from the Alexandria database"}, "values": {"mean_charges_e": {"Ca": 1.4, "Pd": -0.71, "Sn": 0.31, "P": -0.98}, "charges_of_unlike_sites_e": {"Ca1": 1.45, "Ca2": 1.37, "Pd1": -0.57, "Pd2": -0.85}, "mean_basin_volumes_Å3": {"Ca": 12.9, "Pd": 23.0, "Sn": 23.6, "P": 23.0}}, "ground_state": {"method": "r²SCAN", "program": "our DFT code", "energy_above_hull_meV_per_atom": 88, "magnetic_order": "none"}, "run_times": {"this_property": ["Our DFT code, r²SCAN single point with Bader charges (11 atoms, 484 k-points): 41 s on 4 vCPUs (Intel Xeon)."]}}